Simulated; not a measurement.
{"formula": "CsMgGaF6", "space_group": "Imma", "property": "relaxed structure and formation energy", "method": {"name": "r²SCAN", "program": "dft", "known_error": "On oxides and halides in our tests, it missed measured formation enthalpies by 0.07 eV per atom and volumes by 1% on average. Its competing phases and elements may have used any of our builds. Put on one zero, their energies agreed within 0.13 meV per atom in nine of ten, but about one magnetic run in fifty ended in another state."}, "notes": ["A learned potential took the relaxation's first steps, and DFT finished it. No distortion of lower symmetry was looked for, except any that an order of spins or orbitals brings, so the crystal may be unstable against one.", "The hull is built from a list of measured and predicted phases of these elements, in the same method. Most of those were relaxed by a learned potential and then loosely by DFT, which in a few left the potential's cell as it was.", "A label such as F1 counts that element's sites, in the structure's order.", "The formation energy is relative to bcc Cs, hcp Mg, α-Ga and F₂ molecules.", "Our list of phases has no other structure of this formula, so none was compared.", "The relaxed crystal is itself among the listed phases, one from the Materials Project.", "The gap of a halide in r²SCAN is typically 25 to 35% too narrow, by our tests."], "structure": {"cell": {"a": 7.225, "b": 7.267, "c": 10.231}, "sites": [["Cs", "4e", 0, 0.25, 0.6179], ["Mg", "4c", 0.25, 0.25, 0.25], ["Ga", "4a", 0, 0, 0], ["F", "4e", 0, 0.25, 0.32], ["F", "4e", 0, 0.25, 0.9362], ["F", "16j", 0.1853, 0.0528, 0.1219]], "relaxed_in": "r²SCAN", "before_relaxation": {"source": "a calculated one from the Materials Project", "space_group": "Imma", "cell": {"a": 7.338, "b": 7.384, "c": 10.419}, "sites": [["Cs", "4e", 0, 0.25, 0.6214], ["Mg", "4c", 0.25, 0.25, 0.25], ["Ga", "4a", 0, 0, 0], ["F", "4e", 0, 0.25, 0.3183], ["F", "4e", 0, 0.25, 0.9339], ["F", "16j", 0.1861, 0.0533, 0.121]]}}, "values": {"formation_energy_eV_per_atom": -3.33, "energy_above_hull_meV_per_atom": 0, "cohesive_energy_eV_per_atom": 4.5, "band_gap_eV": 6.79, "gap_is_direct": false, "least_direct_gap_eV": 6.9, "density_g_per_cm3": 4.21, "volume_Å3_per_atom": 14.92, "magnetic_order": "none", "dimensions_of_bonding": 3, "is_polar": false, "nearest_neighbours_Å": {"Ga–F": 1.87, "Mg–F": 1.94, "Cs–F": 3.05}, "neighbours": {"Cs": "6 F (1 at 3.05, 4 at 3.16 and 1 at 3.26 Å) [12 more F at 3.64 to 3.70 Å]", "Mg": "6 F (2 at 1.94 and 4 at 2.00 Å) [MgF₆ octahedron]", "Ga": "6 F (4 at 1.87 and 2 at 1.93 Å) [GaF₆ octahedron]", "F1": "2 Mg at 1.94 Å (137° apart) and 1 Cs at 3.05 Å", "F2": "2 Ga at 1.93 Å (140° apart) and 1 Cs at 3.26 Å", "F3": "1 Ga at 1.87 Å, 1 Mg at 2.00 Å and 1 Cs at 3.16 Å"}, "shortest_distances_of_other_pairs_Å": {"Mg–Mg": 3.61, "Mg–Ga": 3.62, "Ga–Ga": 3.63}, "lowest_mixture_of_other_formulas": [{"formula": "CsGaF4", "space_group": "Pmmn", "share_of_atoms": 0.667, "formation_energy_eV_per_atom": -3.028, "structure_is_by_analogy": true}, {"formula": "MgF2", "space_group": "P4_2/mnm", "share_of_atoms": 0.333, "formation_energy_eV_per_atom": -3.835, "structure_is_from": "the Materials Project"}], "energy_above_that_mixture_meV_per_atom": -33}, "notes_on_the_results": {"notes": ["Through its 6 F, Mg shares corners with 2 Mg (Mg–F–Mg 137°) and 4 Ga. Through its 6 F, Ga shares corners with 4 Mg and 2 Ga (Ga–F–Ga 140°). That count leaves out Cs.", "No moments survive from a start with parallel spins.", "The band gap is indirect, from a point near k = (0.58, 0, 0) to Γ. The least direct gap lies at Γ. Here k is in the reciprocal axes of the conventional cell."]}, "run_times": {"relaxation_and_ground_state": ["The learned potential PET-MAD, first guess at the structure, which DFT may not use (18 atoms): 15 s on 4 vCPUs (AMD EPYC).", "r²SCAN single point, 2 runs (18 atoms): 21 s (48 k-points, spin-polarised) and 28 s (5×5×5 k-mesh) on 4 vCPUs (Intel Xeon).", "r²SCAN relaxation (18 atoms, 48 k-points, 5 steps): 11 s on 16 vCPUs (Intel Xeon).", "r²SCAN single point with band energies (18 atoms, 48 k-points, bands at 55 k-points): 10 s on 16 vCPUs (Intel Xeon).", "r²SCAN single point with band energies, 2 runs (18 atoms, 48 k-points): 11 s (bands at 11 k-points) and 12 s (bands at 10 k-points) on 4 vCPUs (Intel Xeon).", "Together these used 11 vCPU-minutes."]}}